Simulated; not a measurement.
{"formula": "Ba2Cd2O2SeS", "space_group": "P3m1", "property": "effective masses", "method": {"name": "r²SCAN+rVV10 without spin–orbit coupling or phonons, as the bare bands' conductivity masses, averaged over each edge's carriers at 300 K", "program": "The DFT code and BoltzTraP2 26.3.1", "known_error": "In our tests against HSE06 with spin–orbit coupling, r²SCAN's mean masses were 8% off for the electrons of 12 semiconductors and 13% off for the holes of nine, which were mostly too light."}, "notes": ["A carrier's mass is the harmonic mean over directions.", "The distance to the next band is the least at one k-point, among the states within 0.1 eV of the edge.", "The remaining notes are on the crystal's structure and ground state.", "The gap of an oxide of Zn, Cd, In or tetravalent Sn in r²SCAN+rVV10 is often half the real one."], "values": {"electron_mass_mₑ": 0.27, "electron_masses_by_direction_mₑ": {"in the ab plane": 0.22, "along c": 0.47}, "electron_density_of_states_mass_mₑ": 0.27, "effective_density_of_conduction_states_at_300_K_per_cm3": 3.6e+18, "conduction_bottom_at": "Γ", "distance_to_the_next_conduction_band_eV": 0.56, "hole_mass_mₑ": 1.1, "hole_masses_by_direction_mₑ": {"in the ab plane": 0.76, "along c": 33}, "hole_density_of_states_mass_mₑ": 2.4, "effective_density_of_valence_states_at_300_K_per_cm3": 9.5e+19, "valence_top_at": "Γ", "distance_to_the_next_valence_band_eV": 0.0}, "structure": {"cell": {"a": 4.248, "c": 12.401}, "sites": [["Ba", "1a", 0, 0, 0], ["Ba", "1b", "1/3", "2/3", 0.4889], ["Cd", "1c", "2/3", "1/3", 0.2603], ["Cd", "1c", "2/3", "1/3", 0.7715], ["O", "1c", "2/3", "1/3", 0.4311], ["O", "1c", "2/3", "1/3", 0.9425], ["Se", "1a", 0, 0, 0.6885], ["S", "1b", "1/3", "2/3", 0.1908]], "relaxed_in": "r²SCAN+rVV10", "starting_structure": "a calculated one from the Open Quantum Materials Database"}, "ground_state": {"method": "r²SCAN+rVV10", "program": "dft", "energy_above_hull_meV_per_atom": 2, "magnetic_order": "none"}, "notes_on_the_results": {"notes": ["Two bands meet at the valence top, to within 5 meV."]}, "run_times": {"this_property": ["r²SCAN+rVV10 single point with band energies, 4 runs (8 atoms, 54 k-points): from 11 s (bands at 24 k-points) to 26 s (bands at 55 k-points) on 4 vCPUs, summing to 78 s.", "r²SCAN+rVV10 single point with band energies, 2 runs (8 atoms, 54 k-points, bands at 320 k-points): 11 to 15 s each on 16 vCPUs (AMD EPYC).", "BoltzTraP2, band interpolation and Boltzmann transport (8 atoms, 4 bands, 178 irreducible k-points): 24 s on 4 vCPUs (AMD EPYC).", "Together these used 14 vCPU-minutes."]}}